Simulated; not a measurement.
{"fragment": "PH3", "formula": "PH3", "face": "tetragonal MoSi₂(112)", "about": "Part of a network of reactions for the thermal atomic layer deposition of MoSi2 on itself. The slab was cut from the crystal at rev-vdW-DF2's lattice (a = 3.215, c = 7.867 Å), and is 8.3 Å thick, with its lowest 57% of atoms held and Si outermost. In rev-vdW-DF2 it had the lowest surface energy of 19 endings of 9 low-index faces that aren't polar, each in its smallest cell, at chemical potentials midway between those of the film's equilibria with its two neighbouring solids. In rev-vdW-DF2's tests of this slab with Cl, CO and an adatom, a finer k-mesh than the energies' moved an energy of adsorption by up to 0.02 eV (1.8%), a wider cell (where the site was the same) by 0.03 eV (2.3%), and more held layers by 0.09 eV (7.4%), where the percentages are of those energies' mean size. Its outer atoms shift off their symmetric places, in patterns that lie within 0.02 eV a cell of one another. The film is taken to be this form of the crystal, though it may grow in another, or be amorphous.", "method": "Plane-wave PAW DFT. rev-vdW-DF2 made the structures and vibrations, from starts that learned potentials proposed, and r²SCAN+rVV10, optB88-vdW and RPBE are single points on those structures. optB88-vdW is close kin to rev-vdW-DF2, so their agreement shows little, and RPBE has no dispersion, so it binds large fragments too weakly. A star marks what is adsorbed. Each fragment is alone in its cell on a clean face, where a film that grows is crowded and rough. Energies are electronic, with no zero-point energy unless they say so. The slab is Mo24Si60, with its lowest 48 atoms held, in a cell of 1.24 nm² by 25 Å, with a dipole correction. Its k-mesh is 2×2 shifted for structures and 3×3 for energies, which are extrapolated from a Gaussian smearing of 0.2 eV. Each energy had a search for lower electronic states. rev-vdW-DF2's also tested for a magnet, and the other methods have spin only where it found one. Free molecules and solids were relaxed in rev-vdW-DF2 too, in cells and meshes of their own, and each method has one cutoff for them and the slab. Atoms count as bonded within 1.22 times the sum of their covalent radii plus 0.1 Å, and hollows of different stacking aren't told apart. Wavenumbers are with the slab held still, so by the reduced mass the stretch of a bond to one of its atoms is too low, by up to about half where that atom is much the lighter.", "search": "The learned potential PET-MAD relaxed 32 starts, which were made by docking it at random sites. It then tried 16 changes to the lowest. Another learned potential relaxed 96 more starts. DFT relaxed 5 of the proposed structures.", "known_errors": ["Against 9 binding energies of H, O and small molecules on Ru, Rh and Ir, derived from measurements, the mean absolute error was 0.33 eV (29% of the mean size) in rev-vdW-DF2, 0.49 (43%) in r²SCAN+rVV10, 0.33 (29%) in optB88-vdW and 0.29 (25%) in RPBE. In rev-vdW-DF2, all of them were too strong. RPBE's error is mostly that of NH₃ and two alkanes, which it binds too weakly or not at all. In rev-vdW-DF2, 7 differences between them of over 0.2 eV (0.61 on average) were 25% off, and 100% had the right sign. So rev-vdW-DF2 missed our pass mark (0.2 eV and 25%, with differences under 50% off and 85% right in sign). Trends between faces are barely tested. No measured case had a halogen, a precursor or a large ligand, or was on Mo or a compound.", "A random 75 early fragments were searched again, about three times as hard and from another seed. In rev-vdW-DF2 that found a state over 0.1 eV lower (3% of a mean formation energy) in 6 of them, by at most 0.8 eV. The larger ones among them had had about 50 to 65 starts on PET-MAD, where later ones have 112."], "first_starts_that_became_something_else_on_PET-MAD": {"PH2* + H*": 1}, "adsorption_energy_eV": {"reaction": "PH3(g) → PH3*", "rev-vdW-DF2": -0.61, "r²SCAN+rVV10": -0.75, "optB88-vdW": -0.6, "RPBE": -0.24, "range": "0.51 eV, 93% of their mean size (0.15 eV without RPBE)", "signs": "agree"}, "desorption": {"about": "Whole, by detailed balance with an ideal gas, assuming that every collision sticks with no barrier, on 15 sites a nm². It may react sooner. The adsorbate's atoms vibrate harmonically on a rigid slab, with imaginary modes and those under 50 cm⁻¹ raised to that, which understates the entropy of what is loosely bound.", "°C": [200, 300, 400], "rev-vdW-DF2_zero_point_change_on_adsorbing_eV": 0.07, "free_energy_of_adsorption_at_10_Pa_eV": {"rev-vdW-DF2": [0.51, 0.72, 0.94], "r²SCAN+rVV10": [0.37, 0.59, 0.8], "optB88-vdW": [0.52, 0.73, 0.95], "RPBE": [0.88, 1.09, 1.31]}, "log10_rate_constant_per_s": {"rev-vdW-DF2": [9.6, 10.5, 11.1], "r²SCAN+rVV10": [8.1, 9.3, 10.1], "optB88-vdW": [9.7, 10.6, 11.2], "RPBE": [13.5, 13.7, 13.8], "range": [5.4, 4.4, 3.7], "range_without_RPBE": [1.6, 1.3, 1.1]}}, "in_rev-vdW-DF2": {"bonded": "P to 1 Si", "bonds_to_the_slab_Å": {"P1–Si(s)": [2.36]}, "own_bonds_Å": {"P1–H2": 1.42, "P1–H3": 1.42, "P1–H4": 1.43}, "bader_charge_e": 0.02, "bader_charges_e": {"P1": 1.3, "H2": -0.43, "H3": -0.43, "H4": -0.42}, "work_function_eV": {"clean": 4.58, "with_it": 3.74}, "largest_move_of_a_slab_atom_Å": 0.09, "wavenumbers_cm-1": "34 46 143 183 385 393 939 1045 1049 2309 2353 2368", "poses_and_their_eV_above_it_on_the_structures_mesh": [["P to 1 Si", 0.0], ["P to 1 Mo and 1 Si", 0.15]], "structure_Å": "P1 0.00 0.00 2.33; H2 -0.57 1.22 2.77; H3 1.23 0.02 3.04; H4 -0.74 -0.93 3.11; Si(s) 0.22 -0.13 -0.02"}, "run_times": ["a search for a fragment's poses with the learned potential PET-MAD (88 atoms): 149 s on 16 vCPUs (AMD EPYC).", "relaxations with a learned potential, and not DFT (88 atoms): 6 s on one shared H100.", "rev-vdW-DF2 relaxation of a slab, 6 runs (84 to 88 atoms): 23 to 216 s each on 16 vCPUs (AMD EPYC).", "rev-vdW-DF2 single point on a slab, with a search for lower electronic states, 3 runs (84 to 88 atoms): 16 to 290 s each on 16 vCPUs (AMD EPYC).", "r²SCAN+rVV10 single point on a slab, with a search for lower electronic states, 2 runs (84 to 88 atoms): 92 to 142 s each on 16 vCPUs (AMD EPYC).", "optB88-vdW single point on a slab, with a search for lower electronic states, 2 runs (84 to 88 atoms): 29 to 57 s each on 16 vCPUs (AMD EPYC).", "RPBE single point on a slab, with a search for lower electronic states, 2 runs (84 to 88 atoms): 41 to 44 s each on 16 vCPUs (AMD EPYC).", "rev-vdW-DF2 force constants of an adsorbate by finite differences in the DFT code (88 atoms): 423 s on 16 vCPUs (AMD EPYC)."]}